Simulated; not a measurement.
{"formula": "Mn", "space_group": "Im-3m", "property": "Bader charges", "method": {"name": "r²SCAN, with Bader's analysis of the density", "program": "our DFT code", "known_error": "In our tests on over 100 crystals, our DFT code's and VASP's mean charges of an element differed by 0.01 e in the median, and by about 0.3 e at most, in perchlorates, where our DFT code's match a calculation with all the electrons."}, "notes": ["A Bader charge is not an oxidation state: in a salt it's usually smaller, and in an alloy it also counts how the atoms share the space.", "Our own script averages the atoms' charges, and gives any maximum of the density on a bond between two like atoms of a non-metal or metalloid to those atoms.", "Electrons between the atoms, as in an electride, count as an atom's unless the density has a maximum there.", "The remaining notes are on the crystal's structure and ground state.", "r²SCAN can give a metal moments that are too large, or that the real one lacks, and can choose the wrong order.", "r²SCAN's large moments on Mn made several metals' volumes over 5% too large in our tests."], "values": {"mean_charges_e": {"Mn": 0.0}, "mean_basin_volumes_Å3": {"Mn": 14.9}}, "structure": {"cell": {"a": 3.102}, "sites": [["Mn", "2a", 0, 0, 0]], "relaxed_in": "r²SCAN", "starting_structure": "a calculated one from the Alexandria database"}, "ground_state": {"method": "r²SCAN", "program": "our DFT code", "energy_above_hull_meV_per_atom": 0, "magnetic_order": "antiferromagnetic"}, "notes_on_the_results": {"notes": ["The remaining notes are on the crystal's structure and ground state.", "The crystal's relaxation began in space group Fm-3m with 1 atom in the primitive cell, and didn't keep that symmetry."]}, "run_times": {"this_property": ["Our DFT code, r²SCAN single point with Bader charges (2 atoms, 6,750 k-points, spin-polarised): 9 s on 4 vCPUs (Intel Xeon)."]}}